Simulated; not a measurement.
{"formula": "ScNi2Si", "space_group": "P6_3/mmc", "property": "relaxed structure and formation energy", "method": {"name": "r²SCAN", "program": "dft", "known_error": "On alloys and other crystals with few anions or none in our tests, it missed measured formation enthalpies by 0.05 eV per atom and volumes by 1.5% on average. Its competing phases and elements may have used any of our builds. Put on one zero, their energies agreed within 0.13 meV per atom in nine of ten, but about one magnetic run in fifty ended in another state."}, "notes": ["A learned potential took the relaxation's first steps, and DFT finished it. No distortion of lower symmetry was looked for, except any that an order of spins or orbitals brings, so the crystal may be unstable against one.", "The hull is built from a list of measured and predicted phases of these elements, in the same method. Most of those were relaxed by a learned potential and then loosely by DFT, which in a few left the potential's cell as it was.", "In our tests the cohesive energies of 22 transition metals missed by 0.4 eV per atom on average, and a compound carries its elements' errors in proportion.", "The states at the Fermi level are averaged over about 0.1 eV.", "The formation energy is relative to hcp Sc (ferromagnetic in r²SCAN, unlike the real metal; the moments lower that metal by about 40 meV per Sc atom), ferromagnetic fcc Ni and diamond Si."], "values": {"formation_energy_eV_per_atom": -0.751, "energy_above_hull_meV_per_atom": 40, "cohesive_energy_eV_per_atom": 5.25, "band_gap_eV": 0.0, "states_at_fermi_level_per_eV_per_atom": 0.49, "unenhanced_sommerfeld_coefficient_mJ_per_K2_per_mol_of_atoms": 1.17, "density_g_per_cm3": 5.81, "volume_Å3_per_atom": 13.6, "magnetic_order": "none", "dimensions_of_bonding": 3, "is_polar": false, "nearest_neighbours_Å": {"Ni–Si": 2.34, "Sc–Ni": 2.67}, "neighbours": {"Sc": "8 Ni (6 at 2.67 and 2 at 2.68 Å) and 6 Si at 3.05 Å", "Ni": "3 Si at 2.34 Å, 4 Ni (3 at 2.58 and 1 at 2.87 Å) and 4 Sc (3 at 2.67 and 1 at 2.68 Å)", "Si": "6 Ni at 2.34 Å and 6 Sc at 3.05 Å [distorted icosahedron]"}, "shortest_distances_of_other_pairs_Å": {"Sc–Sc": 3.91, "Si–Si": 3.91}, "lowest_mixture_of_other_formulas": [{"formula": "Sc6Ni16Si7", "space_group": "Fm-3m", "share_of_atoms": 0.659, "formation_energy_eV_per_atom": -0.767, "structure_is_from": "the Materials Project"}, {"formula": "ScNiSi", "space_group": "Pnma", "share_of_atoms": 0.204, "formation_energy_eV_per_atom": -0.909, "structure_is_from": "the Materials Project"}, {"formula": "Sc2Ni3Si", "space_group": "P6_3/mmc", "share_of_atoms": 0.136, "formation_energy_eV_per_atom": -0.735, "structure_is_by_analogy": true}], "energy_above_that_mixture_meV_per_atom": 40}, "structure": {"cell": {"a": 3.908, "c": 8.228}, "sites": [["Sc", "2c", "1/3", "2/3", 0.25], ["Ni", "4f", "1/3", "2/3", 0.5757], ["Si", "2a", 0, 0, 0]], "relaxed_in": "r²SCAN", "before_relaxation": {"source": "a calculated one from the Alexandria database", "space_group": "P6_3/mmc", "cell": {"a": 3.946, "c": 8.254}, "sites": [["Sc", "2c", "1/3", "2/3", 0.25], ["Ni", "4f", "1/3", "2/3", 0.5771], ["Si", "2a", 0, 0, 0]]}}, "notes_on_the_results": {"notes": ["Another structure of this formula, one built by analogy with a form of ScPt₂Si, in space group Cmcm, lies 22 meV per atom above the crystal.", "No lower state came from starting with parallel spins."]}, "run_times": {"relaxation_and_ground_state": ["The learned potential PET-OMat, first guess at the structure, which DFT may not use (8 atoms): 11 s on 4 vCPUs (AMD EPYC).", "r²SCAN single point, 5 runs (8 atoms): from 7 s (405 k-points, light settings) to 11 s (1,014 k-points) on 4 vCPUs (AMD EPYC), summing to 49 s.", "r²SCAN relaxation (8 atoms, 500 k-points, 6 steps): 15 s on 4 vCPUs (AMD EPYC).", "r²SCAN single point with band energies (8 atoms, 500 k-points, bands at 185 k-points): 15 s on 4 vCPUs (AMD EPYC).", "Together these used 6.0 vCPU-minutes."]}}